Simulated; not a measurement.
{"material": "amorphous SiO₂/largely crystalline HfO₂ with an oxide layer of 75% Ta and 25% Ba", "family": "dipole layers between amorphous silica and largely crystalline hafnia", "design": {"dopant": "Ta", "codopant": "Ba", "share": 25}, "added_cations_1e14_per_cm2": {"Ba": 1.81, "Ta": 5.44}, "method": "Learned potentials made this structure. NEP89 quenched the two films, and PET-MAD relaxed them, and then, with every mass set to 25 u, melted the middle of the stack at 5000 K, held it at 3200 K for 4.5 ps, cooled it to 1400 K in 9 ps and then to 100 K, and relaxed it. r²SCAN at 500 eV (PAW, Γ point, dipole correction) then relaxed it for up to 12 steps, towards 0.12 eV/Å. Atoms tagged 0 stayed where the potentials put them, and those tagged 2 moved as one body. The undoped stacks' and crystalline oxides' values were calculated beforehand in the DFT code, with the same PAW files. A threshold shift is the vacuum step of a blank, which is the same stack with a layer of HfO₂, less this stack's.", "check_against_measurements": "This method missed its check: for six elements, differences between mean shifts were 0.32 V off, where 0.25 was allowed and predicting no change gives 0.44. That supports a large change's direction, and not its size. The other quantities are unchecked. No measured shift was compared for Ba.", "limits": "There is no silicon channel, gate metal or fixed charge, and the layer was put at the interface by hand. The potentials have no explicit long-range electrostatics. PET-MAD's energies favour large dipoles more than r²SCAN's do, so it probably exaggerates differences between layers. The slab's free faces can set its gap. The melt's height is fixed by an assumed volume for each oxide, which the added thickness mostly repeats.", "note": "This is one small glass. Its step scatters from glass to glass by 0.6 to 1.2 V, depending on the layer, so only the mean of many is a prediction. A state's shares are as the DFT code divides it among the atoms, and another division would give other shares.", "zero_of_the_shifts": "The blank only adds HfO₂ to HfO₂, which should shift nothing, yet its vacuum step lies 0.26 ± 0.05 V from that of the stack with no layer, for an unknown cause. So the zero of these shifts is unsure by about that much, and those from the blank were mostly more negative than the measured ones.", "threshold_shift_of_all_cells_V": {"mean": -0.51, "standard_error": 0.082, "cells": 127, "mean_from_the_stack_with_no_layer": -0.246}, "r2SCAN": {"vacuum_step_hafnia_less_silica_eV": -1.022, "slab_gap_eV": 3.836, "highest_filled_state_shares": {"O": 0.95, "Si": 0.0, "Hf": 0.03, "Ta": 0.02, "Ba": 0.0}, "lowest_empty_state_shares": {"O": 0.37, "Si": 0.0, "Hf": 0.15, "Ta": 0.48, "Ba": 0.0}, "threshold_shift_V": -0.267, "largest_force_left_eV_per_angstrom": 0.095, "dopants": {"Ba": {"effective_coordination_number": 5.83, "oxygen_bond_angstrom": 2.77, "share_of_its_oxygens_on_Si": 0.33, "share_of_its_oxygens_on_Hf": 0.75}, "Ta": {"effective_coordination_number": 5.36, "oxygen_bond_angstrom": 1.959, "share_of_its_oxygens_on_Si": 0.03, "share_of_its_oxygens_on_Hf": 0.9}}, "Si_O_Si_bridges": 46, "oxygens_on_one_Si": 5, "O_O_bonds": 0}, "structure_from_the_learned_potentials": {"cell_angstrom": [10.5, 10.5, 30.0], "elements": "O O O Si O Si Si Si Si O O O Si O O Si O O Si O Si O O Si O Si O Si O Si O O O O O Si O O Si O Si O O O O O O Si O O O O O O O Si O Si Si Si Si O Si O O O O O Si O O O O Hf O Hf Hf O O O O O O O O O Hf Hf O O O Hf O Hf O O O O Hf O Hf O O O Hf O Hf Hf O O O O Hf Hf Hf O Hf Hf O Hf O O O Hf Hf Hf O O O Hf O Hf O O O O O O O O Hf O O O O Ta O O Ta O O O O O O O O Ba Ta O Ta Ta O O O Ta O O Ba", "tags": "1010011110010111110000110000100011111101010100100001000111101011010101002212212212222111212111222221221121112122122111121111221212211121211112221111111111111111111111111", "positions_angstrom": [[3.064, 5.416, 10.209], [8.64, 5.703, 7.715], [2.412, 9.828, 9.3], [5.654, 4.928, 6.905], [6.681, 10.021, 9.014], [5.945, 0.916, 9.28], [0.926, 4.386, 12.287], [2.948, 6.448, 11.505], [1.686, 4.883, 9.452], [6.353, 4.644, 8.351], [8.553, 8.902, 7.596], [1.255, 2.81, 12.41], [1.719, 0.686, 8.696], [2.241, 8.357, 17.111], [6.146, 5.856, 10.776], [9.238, 10.442, 11.677], [4.728, 0.479, 10.287], [8.285, 1.244, 12.068], [2.967, 1.622, 6.126], [2.766, 3.223, 5.816], [8.082, 9.222, 9.094], [2.188, 3.916, 8.184], [7.482, 7.827, 9.735], [1.443, 1.455, 11.575], [8.873, 7.211, 5.568], [7.969, 4.474, 8.561], [9.904, 9.843, 5.556], [2.728, 4.519, 6.769], [0.074, 4.659, 13.647], [0.227, 0.651, 6.096], [0.451, 7.987, 6.937], [4.494, 1.259, 5.633], [8.264, 6.123, 12.285], [9.099, 10.022, 10.074], [8.363, 4.523, 10.104], [3.1, 8.363, 9.478], [1.399, 1.645, 9.953], [6.213, 8.13, 12.014], [8.563, 2.838, 6.174], [2.931, 1.062, 12.045], [8.208, 5.837, 6.144], [6.775, 2.016, 10.135], [2.876, 1.287, 7.721], [5.594, 1.542, 12.485], [8.455, 3.114, 7.787], [5.592, 3.574, 6.04], [2.044, 5.569, 12.503], [9.53, 8.482, 6.383], [0.432, 0.506, 7.712], [6.58, 5.996, 6.097], [1.726, 0.815, 5.434], [2.358, 7.801, 10.833], [4.114, 5.325, 7.03], [0.811, 6.047, 8.723], [7.326, 1.817, 5.758], [6.084, 7.497, 10.524], [4.33, 9.659, 12.787], [4.421, 0.502, 11.894], [4.897, 8.21, 13.36], [1.43, 6.865, 7.471], [6.968, 2.108, 11.733], [1.761, 5.754, 6.32], [7.498, 5.107, 11.343], [0.667, 4.44, 10.654], [8.563, 4.352, 5.488], [4.2, 6.85, 12.472], [5.712, 1.647, 7.872], [4.707, 8.034, 9.77], [5.797, 2.002, 6.301], [8.824, 9.206, 12.567], [2.737, 7.598, 8.102], [9.898, 2.016, 5.792], [8.094, 3.032, 22.752], [9.567, 10.031, 24.137], [2.278, 4.958, 17.055], [9.569, 3.032, 24.137], [1.73, 8.281, 23.034], [6.314, 2.333, 18.761], [0.363, 4.78, 24.504], [2.843, 6.531, 22.749], [6.219, 8.513, 14.312], [5.564, 6.533, 22.555], [8.422, 1.283, 24.565], [3.171, 4.782, 24.563], [8.092, 6.535, 22.753], [4.18, 1.281, 20.675], [5.266, 2.976, 20.337], [2.511, 8.414, 19.2], [0.362, 8.282, 24.507], [9.359, 7.889, 14.912], [5.563, 10.032, 22.556], [5.295, 10.052, 20.42], [4.242, 4.922, 20.466], [2.722, 4.918, 19.045], [0.317, 3.031, 22.549], [5.611, 1.281, 24.512], [2.845, 3.032, 22.748], [8.423, 8.284, 24.566], [4.317, 3.03, 24.139], [1.457, 1.314, 20.936], [6.98, 1.283, 23.041], [3.17, 1.282, 24.562], [1.177, 6.598, 15.545], [3.865, 10.022, 18.871], [6.982, 4.782, 23.039], [1.247, 10.107, 18.951], [5.267, 6.641, 20.408], [7.762, 8.388, 18.826], [0.314, 10.03, 22.55], [6.755, 4.746, 20.781], [0.315, 6.532, 22.55], [8.424, 4.784, 24.564], [3.158, 6.745, 16.358], [6.978, 8.283, 23.042], [1.732, 4.78, 23.034], [9.093, 1.097, 17.788], [0.51, 1.351, 17.012], [2.679, 1.299, 19.168], [9.388, 1.422, 20.677], [4.314, 10.031, 24.14], [9.388, 4.855, 21.187], [8.52, 3.188, 19.403], [1.458, 6.631, 19.146], [7.91, 7.705, 13.512], [1.731, 1.282, 23.033], [9.568, 6.532, 24.137], [1.5, 4.715, 20.827], [5.612, 4.781, 24.509], [7.933, 5.054, 17.431], [4.315, 6.53, 24.139], [5.566, 3.031, 22.555], [10.414, 3.163, 20.406], [4.022, 8.258, 20.646], [7.032, 3.701, 12.151], [3.17, 8.282, 24.561], [6.624, 8.332, 20.776], [0.362, 1.282, 24.504], [6.719, 1.185, 20.953], [9.558, 8.129, 17.66], [8.81, 9.805, 19.753], [0.062, 10.243, 20.54], [2.842, 10.032, 22.75], [8.091, 10.033, 22.753], [5.61, 8.282, 24.514], [6.864, 8.073, 16.961], [8.187, 5.077, 19.404], [0.94, 2.496, 18.748], [0.301, 3.012, 15.963], [1.12, 4.562, 15.332], [4.98, 5.643, 16.295], [6.569, 10.151, 18.758], [0.277, 0.401, 11.937], [10.164, 4.998, 19.003], [2.514, 1.137, 17.121], [8.93, 7.0, 19.956], [3.64, 3.086, 18.971], [0.353, 10.102, 15.937], [4.99, 4.582, 13.798], [0.13, 8.278, 16.193], [3.907, 7.816, 14.759], [6.738, 6.246, 16.552], [0.131, 6.32, 20.5], [3.835, 6.709, 18.512], [1.063, 8.288, 20.87], [6.648, 6.49, 18.915], [7.903, 1.261, 19.238], [2.674, 4.084, 14.616], [7.2, 6.033, 14.781], [4.643, 10.127, 16.417]]}, "structure_after_r2SCAN": {"cell_angstrom": [10.5, 10.5, 30.0], "elements": "O O O Si O Si Si Si Si O O O Si O O Si O O Si O Si O O Si O Si O Si O Si O O O O O Si O O Si O Si O O O O O O Si O O O O O O O Si O Si Si Si Si O Si O O O O O Si O O O O Hf O Hf Hf O O O O O O O O O Hf Hf O O O Hf O Hf O O O O Hf O Hf O O O Hf O Hf Hf O O O O Hf Hf Hf O Hf Hf O Hf O O O Hf Hf Hf O O O Hf O Hf O O O O O O O O Hf O O O O Ta O O Ta O O O O O O O O Ba Ta O Ta Ta O O O Ta O O Ba", "tags": "1010011110010111110000110000100011111101010100100001000111101011010101002212212212222111212111222221221121112122122111121111221212211121211112221111111111111111111111111", "positions_angstrom": [[3.025, 5.386, 10.225], [8.64, 5.703, 7.715], [2.406, 9.828, 9.292], [5.654, 4.928, 6.905], [6.681, 10.021, 9.014], [5.937, 0.911, 9.273], [0.823, 4.376, 12.218], [2.867, 6.444, 11.492], [1.661, 4.864, 9.44], [6.353, 4.644, 8.351], [8.553, 8.902, 7.596], [1.185, 2.808, 12.364], [1.719, 0.686, 8.696], [2.031, 8.229, 16.958], [6.116, 5.818, 10.741], [9.236, 10.426, 11.677], [4.7, 0.48, 10.255], [8.298, 1.242, 12.059], [2.967, 1.622, 6.126], [2.766, 3.223, 5.816], [8.082, 9.222, 9.094], [2.188, 3.916, 8.184], [7.462, 7.824, 9.723], [1.427, 1.445, 11.571], [8.873, 7.211, 5.568], [7.969, 4.474, 8.561], [9.904, 9.843, 5.556], [2.728, 4.519, 6.769], [-0.092, 4.614, 13.53], [0.227, 0.651, 6.096], [0.451, 7.987, 6.937], [4.494, 1.259, 5.633], [8.235, 6.13, 12.233], [9.099, 10.012, 10.074], [8.351, 4.503, 10.102], [3.094, 8.366, 9.471], [1.39, 1.634, 9.951], [6.141, 8.072, 11.984], [8.563, 2.838, 6.174], [2.934, 1.114, 12.049], [8.208, 5.837, 6.144], [6.767, 2.003, 10.132], [2.876, 1.287, 7.721], [5.593, 1.494, 12.466], [8.455, 3.114, 7.787], [5.592, 3.574, 6.04], [1.887, 5.609, 12.45], [9.53, 8.482, 6.383], [0.432, 0.506, 7.712], [6.58, 5.996, 6.097], [1.726, 0.815, 5.434], [2.33, 7.804, 10.805], [4.114, 5.325, 7.03], [0.811, 6.047, 8.723], [7.326, 1.817, 5.758], [6.06, 7.459, 10.486], [4.251, 9.615, 12.7], [4.395, 0.484, 11.86], [4.836, 8.183, 13.312], [1.43, 6.865, 7.471], [6.97, 2.083, 11.726], [1.761, 5.754, 6.32], [7.47, 5.087, 11.329], [0.606, 4.399, 10.586], [8.563, 4.352, 5.488], [4.131, 6.808, 12.447], [5.712, 1.647, 7.872], [4.696, 8.024, 9.742], [5.797, 2.002, 6.301], [8.774, 9.2, 12.557], [2.737, 7.598, 8.102], [9.898, 2.016, 5.792], [7.838, 2.888, 22.559], [9.311, 9.887, 23.943], [2.098, 4.829, 16.911], [9.313, 2.887, 23.943], [1.474, 8.137, 22.84], [6.068, 2.201, 18.564], [0.107, 4.635, 24.311], [2.587, 6.387, 22.556], [6.142, 8.594, 14.247], [5.308, 6.389, 22.362], [8.166, 1.139, 24.372], [2.915, 4.637, 24.37], [7.836, 6.39, 22.559], [3.946, 1.136, 20.485], [5.032, 2.832, 20.148], [2.292, 8.287, 19.038], [0.106, 8.138, 24.314], [9.248, 7.706, 14.831], [5.307, 9.888, 22.362], [5.063, 9.919, 20.234], [4.015, 4.797, 20.298], [2.51, 4.785, 18.894], [0.06, 2.887, 22.355], [5.355, 1.137, 24.318], [2.589, 2.888, 22.555], [8.166, 8.14, 24.372], [4.061, 2.886, 23.946], [1.214, 1.171, 20.743], [6.724, 1.139, 22.847], [2.914, 1.138, 24.369], [1.04, 6.488, 15.409], [3.64, 9.877, 18.697], [6.726, 4.638, 22.845], [1.018, 9.965, 18.766], [5.04, 6.506, 20.211], [7.557, 8.263, 18.654], [0.058, 9.886, 22.356], [6.53, 4.607, 20.59], [0.058, 6.388, 22.357], [8.167, 4.64, 24.371], [2.997, 6.623, 16.22], [6.722, 8.139, 22.849], [1.476, 4.636, 22.84], [8.839, 0.964, 17.572], [0.295, 1.235, 16.814], [2.453, 1.16, 18.975], [9.148, 1.287, 20.486], [4.058, 9.887, 23.946], [9.155, 4.714, 20.99], [8.294, 3.049, 19.205], [1.25, 6.49, 18.967], [7.813, 7.699, 13.455], [1.475, 1.138, 22.839], [9.312, 6.388, 23.943], [1.266, 4.569, 20.642], [5.356, 4.637, 24.316], [7.76, 4.914, 17.225], [4.059, 6.386, 23.946], [5.31, 2.887, 22.361], [10.176, 3.022, 20.22], [3.791, 8.119, 20.484], [7.014, 3.678, 12.137], [2.914, 8.137, 24.368], [6.394, 8.191, 20.571], [0.106, 1.138, 24.311], [6.476, 1.053, 20.756], [9.38, 8.04, 17.537], [8.567, 9.693, 19.582], [-0.171, 10.113, 20.351], [2.586, 9.888, 22.556], [7.835, 9.888, 22.559], [5.354, 8.137, 24.321], [6.653, 7.941, 16.81], [7.965, 4.936, 19.21], [0.688, 2.341, 18.56], [0.125, 2.877, 15.748], [0.966, 4.456, 15.2], [4.793, 5.474, 16.174], [6.34, 10.021, 18.565], [0.285, 0.36, 11.936], [9.947, 4.865, 18.814], [2.289, 1.016, 16.942], [8.694, 6.862, 19.777], [3.397, 2.954, 18.812], [0.142, 9.984, 15.745], [4.87, 4.456, 13.678], [0.004, 8.179, 16.104], [3.858, 7.767, 14.714], [6.539, 6.113, 16.404], [-0.099, 6.182, 20.304], [3.639, 6.597, 18.346], [0.823, 8.147, 20.68], [6.438, 6.33, 18.713], [7.682, 1.128, 19.039], [2.527, 4.019, 14.475], [6.93, 6.001, 14.601], [4.6, 10.035, 16.273]]}, "run_times": ["melt and quench of 2 cells with the learned potential PET-MAD, 64 runs (169 atoms): 2,035 to 5,130 s each on 4 vCPUs (AMD EPYC, Intel Xeon).", "r²SCAN relaxation, 128 runs (169 atoms): 124 to 1,449 s each on 16 vCPUs (AMD EPYC, Intel Xeon).", "HSE06 single point, 4 runs (169 atoms): 440 to 736 s each on 16 vCPUs (AMD EPYC, Intel Xeon)."]}